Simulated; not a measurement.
{"fragment": "O3", "formula": "O3", "covered_by": "dmbd*, 2 in the cell, or 1.3 a nm²", "abbreviations": {"dmbd": "2,3-dimethylbutadiene, C6H10"}, "face": "Ru(0001)", "about": "Part of a network of reactions for the thermal atomic layer deposition of Ru on itself. The slab was cut from the crystal at rev-vdW-DF2's lattice (a = 2.711, c = 4.276 Å), and is 6.4 Å thick, with its lowest 50% of atoms held. In rev-vdW-DF2's tests of this slab with Cl, CO and an adatom, a finer k-mesh than the energies' moved an energy of adsorption by up to 0.01 eV (0.5%), a wider cell (where the site was the same) by 0.01 eV (0.6%), and more held layers by 0.07 eV (3.3%), where the percentages are of those energies' mean size.", "method": "Plane-wave PAW DFT in our DFT code. rev-vdW-DF2 made the structures and vibrations, from starts that learned potentials proposed, and r²SCAN+rVV10, optB88-vdW and RPBE are single points on those structures. optB88-vdW is close kin to rev-vdW-DF2, so their agreement shows little. RPBE has no dispersion, so it binds large fragments too weakly, to the slab and to each other. A star marks what is adsorbed. Energies are electronic, with no zero-point energy unless they say so. PET-MAD ran with D3 dispersion. The slab is Ru100, with its lowest 50 atoms held, in a cell of 1.59 nm² by 25 Å, with a dipole correction. Its k-mesh is 2×2 shifted for structures and 3×3 shifted for energies, which are extrapolated from a Gaussian smearing of 0.2 eV. Each energy had a search for lower electronic states. rev-vdW-DF2's also tested for a magnet, and the other methods have spin only where it found one. In a bond or a structure the slab's atoms are marked (s) and the layer's (l), and z is from the slab's highest atom under the layer alone. Atoms count as bonded within 1.22 times the sum of their covalent radii plus 0.1 Å, and hollows of different stacking aren't told apart. Wavenumbers are with the slab held still, so by the reduced mass the stretch of a bond to one of its atoms is too low, by up to about half where that atom is much the lighter. The layer is held still too, so the stretch of a heavy atom's bond to one of its light atoms can be several times too low. The layer's copies are spectators, and whatever the equation names is added to them. Every structure has that same count, which stay whole on the slab but are arranged anew, and its energy is taken against the layer alone, as its own search arranged it, which needn't be the lowest way. What is added can squeeze the spectators into the rest of a small cell, which can cost more than on a wide face at this coverage. Only a metal atom that is added, bare or in a complex, may bond to spectators, and not if one of its ligands is their like. Any other bond to one counts as another species, and so as another step. Whether such a layer would form, or last at a process's temperature, isn't tested here.", "the_layer_alone_in_rev-vdW-DF2": {"copies_by_their_bonds": {"C to 1 Ru (×2); C to 2 Ru; C to 3 Ru; H to 1 Ru (×2)": 1, "C to 1 Ru (×3); C to 3 Ru": 1}}, "known_errors": ["Against 9 binding energies of H, O and small molecules on Ru, Rh and Ir, derived from measurements, the mean absolute error was 0.33 eV (29% of the mean size) in rev-vdW-DF2, 0.49 (43%) in r²SCAN+rVV10, 0.33 (29%) in optB88-vdW and 0.29 (25%) in RPBE. In rev-vdW-DF2, all of them were too strong. RPBE's error is mostly that of NH₃ and two alkanes, which it binds too weakly or not at all. In rev-vdW-DF2, 7 differences between them of over 0.2 eV (0.61 on average) were 25% off, and 100% had the right sign. So rev-vdW-DF2 missed our pass mark (0.2 eV and 25%, with differences under 50% off and 85% right in sign). Trends between faces are barely tested. No measured case had a halogen, a precursor or a large ligand, or was on Mo or a compound.", "That check is of clean faces. Among spectators only two values were checked, water's binding among O on Ru and CO's barrier to burning among O on Rh (with 0.44 of a layer, against the measured 0.5), and the mean absolute error was 0.18 eV (20% of the mean size) in rev-vdW-DF2, 0.33 (37%) in r²SCAN+rVV10, 0.18 (21%) in optB88-vdW and 0.27 (30%) in RPBE. These are too few for a pass.", "A lower arrangement may exist. A fragment that is no step's reactant has seldom had such a start.", "Of 161 random states and tops on covered faces, a search twice as long from another seed found one lower by over 0.1 eV for 29 (18%), by 1.12 eV at most, and only a higher one for 25. It found one for 1 of the 2 that had none.", "In 14 random cases with no spin in the narrower cells, VASP's r²SCAN+rVV10 gave the saddles' heights over their two ends within 0.008 eV of this program's on average (1.0% of their mean size), and 0.04 eV at worst."], "search": "The learned potential PET-MAD relaxed 56 starts, and then 48 changes to the lowest. The starts brought the free molecule down onto the layer or into a hole in it, or took its poses from the clean face, so a lower form may lie behind a barrier. Some were set aside, as it broke up (46 starts). Another learned potential relaxed the lowest again. DFT relaxed 5 of the proposed structures.", "reaction": "O3(g) → O3*", "its_energy_eV": {"covered": {"rev-vdW-DF2": -0.81, "r²SCAN+rVV10": -0.91, "optB88-vdW": -0.88, "RPBE": -0.4, "range": "0.51 eV, 68% of their mean size (0.10 eV without RPBE)", "signs": "agree"}}, "entrance": "PET-MAD pressed the molecule through the layer onto the slab and lifted it off in several ways, and DFT relaxed only the highest point of the lowest one or two, with the height of its centre held and springs that keep its bonds from stretching far, which can raise it. A point whose layer then moved by over 0.8 Å is passed over, so the easiest way in may be lower. It lay 5.7 Å from the slab, and at -0.60 eV against the free molecule in rev-vdW-DF2. So no clear barrier over the gas was seen, but the potential may hide one further in. The layer moved by up to 0.3 Å in that relaxation, so a point further in may lie higher.", "in_rev-vdW-DF2": {"bonded": "it lies clear of the slab", "bonds_to_the_slab_Å": "none, and the nearest contact is 4.35 Å", "own_bonds_Å": {"O1–O2": 1.32, "O2–O3": 1.32}, "bader_charge_e": -0.49, "bader_charges_e": {"O1": -0.32, "O2": 0.12, "O3": -0.29}, "work_function_eV": {"the_layer_alone": 4.05, "with_it": 5.01}, "moment_of_the_cell_μB": 0.53, "wavenumbers_cm-1": "32 46 63 86 103 135 636 898 1025", "to_the_nearest_spectators_Å": ["O3–H(l) 2.18", "O1–C(l) 2.91"], "structure_Å": "O1 0.00 0.00 4.17; O2 0.78 0.09 5.24; O3 2.02 0.47 5.02; H(l) 2.02 1.97 3.43; C(l) -0.56 -1.39 1.68"}, "notes": ["On the clean face it relaxed to O2* + O*.", "Some of the clean face's values are from a cell of another width."], "doubts": ["Some of these results are doubtful; see the notes after them."], "notes_on_the_results": {"doubts": ["O3* has no bond to the surface, but a Bader charge of -0.49 e in rev-vdW-DF2. The energy of such a transfer of charge depends on the cell's area, and these functionals tend to overstate it.", "In rev-vdW-DF2 4 of 5 starts of O3* didn't stay as they were. The lowest of those became 3 O*, 9.02 eV below the given state, which may be short-lived.", "On PET-MAD 46 of 56 starts of O3* broke up, so it may split where it reaches the slab, as most of those starts put it in a ready hole in the layer. Its state is only the lowest that stayed whole."]}, "run_times": ["a search for a fragment's layers with the learned potential PET-MAD (212 atoms): 4,407 s on 16 vCPUs (AMD EPYC).", "anneals by molecular dynamics, and relaxations with a learned potential, and not DFT (132 atoms): 113 s on one shared H100.", "relaxations with a learned potential, and not DFT, 2 runs (132 to 135 atoms): 1 to 3 s each on one shared H100.", "rev-vdW-DF2 relaxation of a slab in our DFT code, 10 runs (132 to 135 atoms): 158 to 2,297 s each on 16 vCPUs (AMD EPYC, Intel Xeon).", "a run of our DFT code that needed more memory (132 atoms): 815 s on 16 vCPUs (AMD EPYC).", "rev-vdW-DF2 single point on a slab in our DFT code, with a search for lower electronic states, 2 runs (132 to 135 atoms): 463 to 2,237 s each on 32 vCPUs (AMD EPYC, Intel Xeon).", "a search for a fragment's poses with the learned potential PET-MAD (103 atoms): 929 s on 16 vCPUs (AMD EPYC).", "a search for a fragment's poses among spectators with the learned potential PET-MAD (135 atoms): 1,012 s on 16 vCPUs (AMD EPYC).", "r²SCAN+rVV10 single point on a slab in our DFT code, with a search for lower electronic states, 2 runs (132 atoms): 349 to 644 s each on 16 vCPUs (AMD EPYC, Intel Xeon).", "optB88-vdW single point on a slab in our DFT code, with a search for lower electronic states, 2 runs (132 atoms): 102 to 214 s each on 16 vCPUs (AMD EPYC).", "RPBE single point on a slab in our DFT code, with a search for lower electronic states, 2 runs (132 atoms): 103 to 263 s each on 16 vCPUs (AMD EPYC).", "rev-vdW-DF2 single point on a slab in our DFT code, with a search for lower electronic states, 5 runs (132 to 135 atoms): 63 to 5,455 s each on 16 vCPUs (AMD EPYC, Intel Xeon).", "rev-vdW-DF2 relaxation with a molecule's height held in our DFT code, with the learned potential PET-MAD choosing the steps, 2 runs (135 atoms): 312 to 454 s each on 16 vCPUs (AMD EPYC, Intel Xeon).", "r²SCAN+rVV10 single point on a slab in our DFT code, with a search for lower electronic states, 2 runs (135 atoms): 663 to 836 s each on 32 vCPUs (AMD EPYC).", "optB88-vdW single point on a slab in our DFT code, with a search for lower electronic states, 2 runs (135 atoms): 458 to 1,791 s each on 32 vCPUs (AMD EPYC, Intel Xeon).", "RPBE single point on a slab in our DFT code, with a search for lower electronic states, 2 runs (135 atoms): 343 to 595 s each on 32 vCPUs (AMD EPYC).", "rev-vdW-DF2 force constants of an adsorbate by finite differences in our DFT code (135 atoms): 4,539 s on 16 vCPUs (Intel Xeon)."]}